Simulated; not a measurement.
{"formula": "Zn2SiO5", "space_group": "Imm2", "property": "refractive index and optical absorption", "method": {"name": "r²SCAN by independent particles, moved to HSE06's gap, without excitons, local fields, phonons or spin–orbit coupling", "program": "dft", "known_error": "In our tests on 54 crystals with direct gaps over 1.2 eV, it missed the refractive index measured below the gap by 3% on average, while Abbe numbers were about a quarter too high, and absorption near the edge was often only half the measured."}, "notes": ["The remaining notes are on the crystal's structure and ground state.", "The gap in r²SCAN is typically 20 to 30% too narrow, by our tests."], "structure": {"cell": {"a": 7.686, "b": 11.125, "c": 5.078}, "sites": [["Zn", "8e", 0.2222, 0.1541, 0], ["Si", "4d", 0, 0.1376, 0.488], ["O", "2a", 0, 0, 0.3782], ["O", "2b", 0, 0.5, 0.629], ["O", "4c", 0.3471, 0, 0.9613], ["O", "4d", 0, 0.1431, 0.8072], ["O", "8e", 0.1733, 0.1996, 0.3665]], "relaxed_in": "r²SCAN", "starting_structure": "a calculated one from the Alexandria database"}, "values": {"refractive_index_at_long_wavelengths": 1.62, "electronic_permittivity": 2.61, "refractive_index_at_589_nm": 1.63, "refractive_index_at_589_nm_by_polarisation": {"along a": 1.68, "along b": 1.6, "along c": 1.62}, "birefringence_at_long_wavelengths": 0.074, "birefringence_at_589_nm": 0.077, "abbe_number": 51, "onset_of_direct_absorption_at_1_per_μm_eV": 4.64, "onset_above_band_gap_eV": 0.24, "onset_of_direct_absorption_at_10_per_μm_eV": 6.26, "direct_absorption_at_589_nm_per_μm": 0, "efficiency_of_an_ideal_solar_cell_0.5_μm_thick_by_direct_absorption_percent": 0.0}, "ground_state": {"method": "r²SCAN", "program": "dft", "energy_above_hull_meV_per_atom": 115, "magnetic_order": "none"}, "notes_on_the_results": {"notes": ["Every transition is moved up by 1.47 eV, which makes the least direct gap 4.44 eV, as in HSE06. The band gap in HSE06 is 4.40 eV, and without phonons nothing is absorbed between the two.", "The transition across r²SCAN's least direct gap, at Γ, is weak: its Kane energy 2|p|²/m is 0.37 eV, as a mean over polarisations (0.00 along a, 1.1 along b and 0.00 along c). The first transition at that point whose mean Kane energy is 1 eV or more lies 1.13 eV higher.", "Some polarisation reaches 1 per μm at 4.46 eV, and at 5.67 eV all of them do, a spread of 1.20 eV. By axis, it is first reached at 5.56 eV along a, 4.46 eV along b and 5.67 eV along c.", "Up to 11 eV, the mean ε₂, smoothed, has peaks of 1.1 at 7.2 eV and 1.2 at 8.4 eV.", "The onsets share the error of HSE06's gap. In our tests on crystals other than halides to which it gave 4 to 6 eV, HSE06 missed 14 measured band gaps by 0.4 eV on average, nearly always too narrow, and 28 edges of absorption by as much, either way."]}, "run_times": {"this_property": ["HSE06 single point with band energies (16 atoms, 45 k-points, bands at 6 k-points): 24 s on 16 vCPUs (AMD EPYC).", "r²SCAN single point with independent-particle optics, 2 runs (16 atoms, 80 k-points): 21 s (1 k-point for the optics, 26 empty bands) and 4.2 min (48 empty bands) on 4 vCPUs.", "Together these used 25 vCPU-minutes."]}}